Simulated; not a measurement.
{"formula": "Ba(BF4)2", "space_group": "C2/m", "property": "point defect", "of": {"defect": "K on Ba's site"}, "method": {"name": "HSE06 supercell at one k-point, with the atoms held where r²SCAN left them after a search in PBEsol, and corrected for its size", "program": "VASP 6.6.1, with our DFT code for the band gap and the permittivities, and pydefect 0.10.1 for the correction", "known_error": "Only two deep acceptors' levels were checked, which were 0.06 and 0.13 eV deeper than measured; it binds localised holes less deeply than our study in r²SCAN, by up to 2 eV in the widest gaps."}, "notes": ["Charges from +1 to −1 were calculated, in a supercell of 55 atoms whose images lie 9.5 Å apart. There, at one mean-value k-point, away from Γ, VASP relaxed eight defect structures with PBEsol, and then, with r²SCAN, the best at each charge that the defect held. A relaxation stops, often at its first step in the second functional, once it is predicted to gain under 4 meV more in the first or 8 meV in the second, and that gain is counted. One that runs out of steps may have up to 50 meV left. The size correction (after Kumagai and Oba) uses a static permittivity of 5.1 to 7.6 by axis.", "Only the nearest neighbours are listed, so longer bonds may be left out.", "The remaining notes are on the crystal's structure and ground state.", "The gap of a halide in r²SCAN is typically 25 to 35% too narrow, by our tests."], "caution": "Some of these results are doubtful; see the notes after them.", "structure": {"cell": {"a": 12.531, "b": 5.024, "c": 4.746, "beta": 111.95}, "sites": [["Ba", "2a", 0, 0, 0], ["B", "4i", 0.3481, 0, 0.2873], ["F", "4i", 0.2293, 0, 0.1421], ["F", "4i", 0.4004, 0, 0.0686], ["F", "8j", 0.1153, 0.2711, 0.5345]], "relaxed_in": "r²SCAN", "starting_structure": "a measured one from the Crystallography Open Database"}, "values": {"host_band_gap_eV": 10.63, "stable_charges": [0, -1], "further_charges_may_be_stable": true, "transition_levels": [{"charges": "0/-1", "above_valence_band_eV": 0.86, "below_conduction_band_eV": 9.77}]}, "ground_state": {"method": "r²SCAN", "program": "our DFT code", "energy_above_hull_meV_per_atom": 0, "magnetic_order": "none"}, "notes_on_the_results": {"notes": ["VASP then ran HSE06 on two of the defect's structures and on the perfect cell, with the atoms held. Those are the states that were stable in r²SCAN or might become so, and the hybrid hasn't tested any other charge. The valence-band top is the perfect cell's highest level, moved by r²SCAN's step from its k-point to the true top, and the gap of 10.6 eV is HSE06's by our DFT code.", "As the Fermi level rises through the gap, the defect's charge goes from 0 to −1. (0/−1) lies 0.86 eV above the valence-band top and 9.77 eV below the conduction-band bottom. No positive state was found to be stable in the gap (but no starting structure put a second hole into the first one's distortion).", "Counting from the valence-band top, the study from r²SCAN's energies, in the same gap, has (0/−1) at 2.85 eV. That study's energy at a charge of 0 isn't plain r²SCAN's, whose self-interaction tends to spread a carrier. The trapped hole's energy is taken from its orbital, as calculated in the same structure without that carrier.", "At a charge of −1, it has 10 F at 2.69 to 2.95 Å, where Ba had 10 F at 2.69 to 2.88 Å. At a charge of 0, with one unpaired electron and 92% of the atoms' spin on one F, it has 10 F at 2.67 to 3.26 Å, where Ba had 11 F at 2.69 to 3.35 Å (of which 1 F is now 3.30 Å away), and one B atom has moved 1.1 Å off its site.", "With self-interaction taken out, the study in r²SCAN traps a hole 2.85 eV from the valence-band top, at a charge of 0. Methods can differ by half an eV or more on such a carrier, even on one structure.", "HSE06 often makes so wide a gap too narrow, by a few tenths of an eV or, in the widest, by over 2 eV, so levels may lie further from one edge or both than is given, and one just inside the true gap may be missed."]}, "run_times": {"this_property": ["Our DFT code, r²SCAN single point (11 atoms, 64 k-points): 7 s on 4 vCPUs (AMD EPYC).", "Our DFT code, HSE06 single point with band energies (11 atoms, 32 k-points, bands at 1 k-point): 20 s on 16 vCPUs (AMD EPYC).", "Our DFT code, r²SCAN single point with band energies (11 atoms, 147 k-points, bands at 4 k-points): 12 s on 4 vCPUs (AMD EPYC).", "Our DFT code, r²SCAN DFPT Γ-point phonons, permittivity and Born charges with their ground state (11 atoms, 64 k-points, further k-points of its own for the field's response): 14 s on 16 vCPUs (AMD EPYC).", "pydefect, finite-size charge corrections, 18 runs: 2 to 3 s each on 4 vCPUs, summing to 38 s.", "Its runs, timed or not, include those on the perfect crystal, and the semilocal search for the defect's structures."]}}